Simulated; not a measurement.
{"title": "A matched pair for the selective deposition of Ru: Ru(tmm)(CO)₃, with aniline as the inhibitor, on Ru(0001) and on InGaZnO₄", "precursor": "Ru(tmm)(CO)₃ [tricarbonyl(trimethylenemethane)ruthenium]", "inhibitor": "aniline", "co-reactant": "H₂ [hydrogen]", "series": ["Selective deposition: Ru(tmm)(CO)₃ [tricarbonyl(trimethylenemethane)ruthenium], after aniline, on two surfaces. The first is bare Ru(0001), and the second is each member in turn"], "method": "Plane-wave PAW DFT, on periodic slabs. Learned potentials quenched any glass and proposed the poses and paths, and r²SCAN+rVV10 refined the lowest, so it gives the structures, bond lengths and charges. The other functionals' energies are single points on those structures, with hybrids only where the slab has a gap. A lower pose or path may exist, and only a few sorts of first reaction were searched. On a layer those were up to three sorts at what is left of the surface, and one attack on the inhibitor.", "known_errors": "Such calculations failed our test of whether they predict a measured selectivity. A kinetic rule, which we fixed beforehand, turned their energies into a call of growth on one surface, on the other, or with no selectivity. It was right for 22 of 50 published cases (44%), where always saying “no selectivity” is right for 25. Of the 25 selective cases it got 6 and had 3 backwards, and it called 9 of the other 25 selective. Where all the functionals agreed it was right for 19 of 38. On 24 further cases it got 11, as does that same guess. This tests the slabs, the energies and that rule together, and says nothing of any one energy's accuracy. The simpler comparisons of rates that are given here weren't tested themselves, and neither they nor the methods' agreement should be read as a forecast of whether or where a film grows. Each surface is one small, ideal patch, which is taken to stay as it is. A rate is that of the most reactive site that was found, however scarce, so a face with few such sites can seem as reactive as one with many. Steps, grain boundaries, dirt, later reactions, the precursor's decomposition in the gas and the growth of nuclei are left out, so a ratio of first steps' rates isn't a film's selectivity. This method's transition states missed our check against measurements: r²SCAN+rVV10 put 18 of 19, mostly of small molecules on silicon and metals, lower against the gas than experiments do, and was off by 0.38 eV on average (76% of their mean size, or 3.7 decades in a rate at 250 °C), and rev-vdW-DF2 by 0.30 eV (59%). A second check judged r²SCAN+rVV10's mean errors by pass marks that we fixed beforehand. Its measurements are mostly of small molecules, and its desorptions mostly of weakly bound ones, near 200 K. The 55 free-energy barriers to desorption from metals were 22% off, mostly too high, which passes, but is no better than guessing one value for all (rev-vdW-DF2 was 30% off, mostly too low, and misses). Without Au and Ag r²SCAN+rVV10's error is 32%, which would miss. The 31 on bare oxides and graphite were 18% off, which passes (rev-vdW-DF2 was 29% off, and misses). The 20 prefactors of desorption were 1.5 decades off, mostly too high, which only just passes, but is no better than guessing one value for all. The 16 free-energy barriers to a first reaction on metals were 26% off, mostly too low, which misses (rev-vdW-DF2 was 26% off, mostly too low, and misses). The 14 free-energy barriers to a layer's decomposition on metals were 51% off, mostly too high, which misses, and is no better than guessing one value for all (rev-vdW-DF2 was 50% off, and misses). The worst was four times too high, in a perfect layer that left its fragments no free site, and 3 more layers gave no value. The 10 chances that a precursor reacts at a collision were 4.2 decades off, too high in 8, which misses, and is no better than guessing one value for all (rev-vdW-DF2 was 4.0 decades off, too high in 8, and misses). About half of those references are our estimates from the dose that saturates a face, whereas the calculation is for its best site. The 12 chances that H₂ or CH₄ reacts at a collision with a metal were 1.6 decades off, too high in 12, which passes (rev-vdW-DF2 was 1.0 decades off, too high in 10, and passes). The 43 full layers' densities were 27% off, which misses. On metals the outcome was right for 42 of 43 molecules that react on heating, and 18 of 27 that leave whole, which misses. Another 5 of its slowest cases hadn't ended. No rate was checked for a precursor of Mo, Ru or Hf, on a native oxide, or for any precursor on a layer. The InGaZnO₄ slab isn't in its lowest form. The values here count from the slab as it was prepared, unless they say otherwise.", "definitions": "Energies are electronic ones, in eV, with no zero-point term. A binding energy, a top and a reaction energy count from the surface and the molecule apart, and are negative where they lie lower. A reaction's top is its highest saddle, or what stands in for one, and its products may lie higher still. Its barrier is that top above the whole molecule's bound state, as it's given. No barrier was searched between that state and the gas or a path's start, so the desorption barrier is taken as the binding's size. A reaction's values are those of the site where its path was followed, and its product may lie lower at another. A table of the fastest reaction's rates takes each method's own fastest at each temperature. But on a layer each reaction's way in from the gas was followed too, and gives the top where it's the harder step. A layer's loss counts from the intact layer, with any co-reactant apart. It's that of one of the better-held molecules, so a weaker one may go sooner, and the last ones later. A method that has no value for it is given r²SCAN+rVV10's in the fates. Those and the uptakes are a freshly dosed layer's, before any co-reactant. A star marks what is bound to the surface, and ·H a molecule or ligand that has taken up a hydrogen.", "rates": {"about": "Rates are by transition-state theory, from each named method's energies on r²SCAN+rVV10's structures, with a value for each temperature. The spread is the range of the methods' logarithms. rev-vdW-DF2 and optB88-vdW are close kin, so their agreement shows little. Gases are ideal, with their translation, rigid rotation, symmetry number and spin. Calculated vibrations are r²SCAN+rVV10's harmonic ones, of the whole molecule and of the surface's light atoms that it engages. A small imaginary one counts as real, and any under 50 cm⁻¹ is raised to that. Estimated vibrations come from a rule of ours, which turns a gas's rigid motions into soft vibrations and is fitted to calculated ones, so their prefactors are only typical ones. On 919 calculated states, most of them outside that fit, it misses the free energy's thermal part by 12% on average (about 13-fold in a rate at 280 °C), and by far more with bulky ligands, so it's shifted to match a like calculated state where there is one. For a bulky precursor that is bonded or reacting on an insulator's layer, that shift instead comes from fits of ours to how tightly its structure is held, made on about 4,000 calculated states. With each face left out in turn, they miss those states' thermal part by 5% on average (about threefold in a rate at 250 °C). They're less sure in the most crowded states, and at a top that is no saddle. On a conductor's layer the same fits are used, and are less sure, since they were made on insulators. They're corrected there by half of their mean miss on the clean face, for that precursor or else for others. Every site is taken to cover 0.2 nm², to match the calculated one, to ignore its neighbours and to trap each molecule that strikes it while it's empty. Desorption follows from that by detailed balance. “At once” marks a constant over kT/h, about 10¹³ s⁻¹, where this theory fails and no spread is given. A reaction's rate is how fast an unreacted site is converted for good, if that were its only reaction. A product can fall back until its by-product leaves, or until a further step uses it up, which is assumed to take a second. Only the time that a site spends unreacted is counted, so a rate can exceed that step's. A layer's group that leaves as a molecule counts as lost only once it's in the gas. An H atom that splits off an arriving molecule on a metal is assumed not to return. The rate includes the wait for a molecule, so it can't exceed the collisions, and methods that all reach that limit may still differ on the barrier. Tunnelling, other conformers and a weakly bound molecule's free gliding are left out, so the spread isn't the whole error. These are single steps on an ideal face, and not rates of growth.", "celsius": [150, 250, 350], "pressures_Pa": {"precursor": 10, "inhibitor": 100, "co-reactant": 100}}, "surfaces": {"Ru(0001)": {"is": "bare Ru(0001)", "work_function_eV": {"r²SCAN+rVV10": 5.15}}, "InGaZnO₄": {"is": "amorphous InGaZnO₄ with 6.9 OH per nm²", "note": "This is one patch of 1.2 nm² of one glass, whose sites differ from each other and from other patches'.", "slab's_band_edges_from_the_vacuum_eV": {"r²SCAN+rVV10": {"highest_filled": -5.87, "lowest_empty": -3.96}, "HSE06-D3(BJ)": {"highest_filled": -6.7, "lowest_empty": -3.64}}}}, "precursor_on_the_clean_surfaces": {"Ru(0001)": {"cell": "1.01 nm², 64 atoms before the gas, 3×3 k-points and 540 eV", "doubts": ["Some of these results are doubtful; see the notes after them."], "whole_molecule": {"held_by": "10 bonds between its C and the face's Ru, 3 bonds between its Ru and the face's Ru and 1 bond between its O and the face's Ru", "shortest_distances_Å": {"its C to the face's Ru": 2.0, "its Ru to the face's Ru": 2.66, "its O to the face's Ru": 2.19}, "its_most_stretched_bond": "Ru–C, by 61%", "bader_charge_of_the_bound_molecule_e": -1.39, "binding_energy_eV": {"r²SCAN+rVV10": -4.17, "rev-vdW-DF2": -3.54, "optB88-vdW": -3.2, "spread": "0.97 eV (23%)"}, "vibrations": "calculated", "desorption": {"log10_prefactor_per_second_at_250_C": 18.9, "log10_rate_constant_per_second": {"r²SCAN+rVV10": [-32.3, -22.5, -15.8], "rev-vdW-DF2": [-24.7, -16.3, -10.7], "optB88-vdW": [-20.7, -13.1, -8.0], "spread": [11.6, 9.4, 7.8]}}}, "fastest_reaction_by_r²SCAN+rVV10_at_250_C": {"equation": "Ru(tmm)(CO)₃ → C₇H₅O₃Ru* + H*, by C–H scission", "doubts": ["Its top is the highest structure on the lowest way through all that DFT's search calculated, and may be no true saddle.", "Some of these results are doubtful; see the notes after them."], "sort": "scission of one of its C–H bonds", "lengths_at_its_top_Å": {"C–H, parting": 1.57}, "bader_charge_of_the_gas's_atoms_at_its_end_e": -1.74, "reaction_energy_eV": {"r²SCAN+rVV10": -4.55, "rev-vdW-DF2": -3.88, "optB88-vdW": -3.49, "spread": "1.06 eV (23%)"}, "vibrations": "calculated", "log10_prefactor_per_second_at_250_C": 13.1, "notes_on_the_results": {"doubts": ["An approximate top stands in for its transition state, so its rate is rough."]}}, "other_reactions": [{"equation": "Ru(tmm)(CO)₃ → Ru(tmm)(CO)₂* + CO*", "doubts": ["Some of these results are doubtful; see the notes after them."], "r²SCAN+rVV10": {"reaction_energy_eV": -4.26}, "notes_on_the_results": {"doubts": ["At 250 °C its product mostly falls back.", "Its top has no imaginary vibration among the atoms that were moved, so it's very flat, or needs more of the face to move.", "Its reaction energy is that of a lower form of the product, to which no way was calculated."]}}], "notes_on_the_results": {"doubts": ["The bound molecule has a bond far longer than in the gas (Ru–C, by 61%), so it's only loosely called whole. Its binding, and the barriers that count from it, are those of a molecule that has already opened or partly come apart."]}}, "InGaZnO₄": {"cell": "1.16 nm², 105 atoms before the gas, 1×1 k-points and 540 eV", "whole_molecule": {"held_by": "1 hydrogen bond between its O and the face's H", "shortest_distances_Å": {"its O to the face's H": 2.3}, "bader_charge_of_the_bound_molecule_e": -0.01, "binding_energy_eV": {"r²SCAN+rVV10": -0.82, "rev-vdW-DF2": -0.71, "optB88-vdW": -0.95, "HSE06-D3(BJ)": -0.89, "ωB97M-V": -0.8, "spread": "0.24 eV (29%)"}, "vibrations": "calculated", "desorption": {"log10_prefactor_per_second_at_250_C": 17.1, "log10_rate_constant_per_second": {"r²SCAN+rVV10": [8.7, 10.3, 11.4], "rev-vdW-DF2": [9.9, 11.3, 12.3], "optB88-vdW": [7.1, 9.0, 10.3], "HSE06-D3(BJ)": [7.9, 9.7, 10.8], "ωB97M-V": [8.9, 10.5, 11.5], "spread": [2.8, 2.3, 2.0]}}}, "fastest_reaction_by_r²SCAN+rVV10_at_250_C": {"equation": "O–H* + Ru(tmm)(CO)₃ → O–Ru(CO)₃(tmm·H)*", "doubts": ["Some of these results are doubtful; see the notes after them."], "sort": "addition of the face's O–H to its tmm ligand and its Ru", "lengths_at_its_top_Å": {"O–H, parting": 0.99, "H–C, forming": 1.88, "Ru–O, forming": 2.77}, "bader_charge_of_the_gas's_atoms_at_its_end_e": 0.64, "reaction_energy_eV": {"r²SCAN+rVV10": -0.88, "rev-vdW-DF2": -0.65, "optB88-vdW": -0.93, "HSE06-D3(BJ)": -0.78, "ωB97M-V": -0.88, "spread": "0.28 eV (32%)"}, "vibrations": "calculated", "log10_prefactor_per_second_at_250_C": 12.4, "notes_on_the_results": {"doubts": ["By r²SCAN+rVV10 at 250 °C its product mostly falls back, so its rate rests on the assumed further step, and would be higher if that is quicker.", "Its saddle is very loose, or another motion's.", "A path with a saddle 0.40 eV lower was passed over, for its poorer product or its other stages.", "Its reaction energy is that of a lower form of the product, to which no way was calculated."]}}, "other_reactions": [{"equation": "Ru(tmm)(CO)₃ → Ru(tmm)(CO)₂* + CO", "r²SCAN+rVV10": {"reaction_energy_with_the_by_product_in_the_gas_eV": 0.46}}]}}, "inhibitor_on_the_clean_surfaces": {"Ru(0001)": {"cell": "1.01 nm², 64 atoms before the gas, 3×3 k-points and 510 eV", "whole_molecule": {"held_by": "3 bonds between its C and the face's Ru and 1 bond between its N and the face's Ru", "shortest_distances_Å": {"its C to the face's Ru": 2.15, "its N to the face's Ru": 2.21}, "its_most_stretched_bond": "C–C, by 4%", "bader_charge_of_the_bound_molecule_e": -0.29, "binding_energy_eV": {"r²SCAN+rVV10": -3.48, "rev-vdW-DF2": -3.03, "optB88-vdW": -2.75, "spread": "0.73 eV (21%)"}, "vibrations": "calculated", "desorption": {"log10_prefactor_per_second_at_250_C": 19.0, "log10_rate_constant_per_second": {"r²SCAN+rVV10": [-22.2, -14.3, -8.9], "rev-vdW-DF2": [-16.8, -10.0, -5.3], "optB88-vdW": [-13.5, -7.2, -3.0], "spread": [8.7, 7.1, 5.9]}}}, "fastest_reaction_by_r²SCAN+rVV10_at_250_C": {"equation": "aniline → NHPh* + H*, by N–H scission", "doubts": ["Some of these results are doubtful; see the notes after them."], "sort": "scission of its N–H bond", "lengths_at_its_top_Å": {"N–H, parting": 1.45}, "bader_charge_of_the_gas's_atoms_at_its_end_e": -1.01, "reaction_energy_eV": {"r²SCAN+rVV10": -3.47, "rev-vdW-DF2": -3.03, "optB88-vdW": -2.73, "spread": "0.74 eV (21%)"}, "vibrations": "calculated and estimated", "log10_prefactor_per_second_at_250_C": 13.3, "notes_on_the_results": {"doubts": ["By r²SCAN+rVV10 at 250 °C its H could return within a second, so its rate holds only if that H is carried off.", "Its reaction energy is that of a lower form of the product, to which no way was calculated."]}}, "other_reactions": [{"equation": "aniline → C₆H₆N* + H*, by C–H scission", "r²SCAN+rVV10": {"reaction_energy_eV": -3.14}}]}, "InGaZnO₄": {"cell": "1.16 nm², 105 atoms before the gas, 1×1 k-points and 540 eV", "whole_molecule": {"held_by": "1 bond between its N and the face's Ga and 1 hydrogen bond between its H and the face's O", "shortest_distances_Å": {"its N to the face's Ga": 2.26, "its H to the face's O": 1.95}, "bader_charge_of_the_bound_molecule_e": 0.09, "binding_energy_eV": {"r²SCAN+rVV10": -1.28, "rev-vdW-DF2": -0.99, "optB88-vdW": -1.17, "HSE06-D3(BJ)": -1.2, "ωB97M-V": -1.28, "spread": "0.29 eV (23%)"}, "vibrations": "calculated", "desorption": {"log10_prefactor_per_second_at_250_C": 18.4, "log10_rate_constant_per_second": {"r²SCAN+rVV10": [4.7, 7.4, 9.1], "rev-vdW-DF2": [8.2, 10.2, 11.5], "optB88-vdW": [6.1, 8.5, 10.0], "HSE06-D3(BJ)": [5.6, 8.1, 9.7], "ωB97M-V": [4.7, 7.3, 9.1], "spread": [3.5, 2.9, 2.4]}}}, "fastest_reaction_by_r²SCAN+rVV10_at_250_C": {"equation": "OH* + aniline → NHPh* + H₂O", "doubts": ["Some of these results are doubtful; see the notes after them."], "sort": "condensation of its N–H with the face's O–H group", "lengths_at_its_top_Å": {"N–H, parting": 1.01, "H–O, forming": 2.07, "Ga–N, forming": 2.8}, "reaction_energy_with_the_by_product_in_the_gas_eV": {"r²SCAN+rVV10": 0.25, "rev-vdW-DF2": 0.36, "optB88-vdW": 0.27, "HSE06-D3(BJ)": 0.12, "spread": "0.24 eV (96%)"}, "desorption_barrier_of_the_by_product_eV": {"r²SCAN+rVV10": 1.1, "rev-vdW-DF2": 0.91, "optB88-vdW": 0.97, "HSE06-D3(BJ)": 0.93, "spread": "0.19 eV (17%)"}, "vibrations": "calculated", "log10_prefactor_per_second_at_250_C": 13.3, "notes_on_the_results": {"doubts": ["Its rate has the by-product leave before the product takes its settled form. If the two go together, the reaction may last more readily than its rate says, by up to 2.1 decades in r²SCAN+rVV10 at 250 °C."]}}, "other_reactions": [{"equation": "aniline → NHPh* + H*, by N–H scission", "r²SCAN+rVV10": {"reaction_energy_eV": -1.29}, "notes_on_the_results": {"doubts": ["At 250 °C its product mostly falls back."]}}]}}, "inhibitor_layers": {"Ru(0001)": {"form": "a layer of C₆H₆N from aniline, held by N–Ru and C–Ru bonds (aniline → C₆H₆N* + ½ H₂)", "molecules_in_the_cell": 3, "molecules_per_nm2": 1.9, "height_Å": 2.6, "bonds_to_the_face": {"N–Ru": {"for_each_molecule": 1.0, "mean_Å": 2.14}, "C–Ru": {"for_each_molecule": 4.7, "mean_Å": 2.28}}, "share_of_the_face_hidden_from_above": 0.74, "widest_opening_from_above_Å": 3.6, "widest_opening_with_one_missing_Å": 6.8, "energy_of_adding_the_first_eV": {"r²SCAN+rVV10": -2.85, "rev-vdW-DF2": -2.47, "optB88-vdW": -2.26, "spread": "0.59 eV (21%)"}, "loss_by_H₂": {"equation": "C₆H₆N* + H₂ → aniline + H*", "doubts": ["Some of these results are doubtful; see the notes after them."], "note": "In r²SCAN+rVV10 its top is crossed far faster than this, and the rate is set by the escape of what leaves.", "reaction_energy_with_the_by_product_adsorbed_eV": {"rev-vdW-DF2": -0.86, "optB88-vdW": -0.77}, "reaction_energy_with_the_by_product_in_the_gas_eV": {"r²SCAN+rVV10": 1.84, "rev-vdW-DF2": 1.58, "optB88-vdW": 1.45, "spread": "0.39 eV (21%)"}, "vibrations": "calculated", "log10_rate_per_molecule_per_second": {"r²SCAN+rVV10": [-14.5, -9.3, -6.3], "rev-vdW-DF2": [-10.7, -6.8, -4.2], "optB88-vdW": [-9.2, -5.6, -3.2], "spread": [5.3, 3.7, 3.1]}, "notes_on_the_results": {"doubts": ["The layer is crowded, in that its weakest molecule gains 0.5 eV less than a lone one in r²SCAN+rVV10. Any one molecule's loss can relieve that, so a fast loss may only thin the layer."]}}}, "InGaZnO₄": {"form": "a layer of C₆H₆N from aniline, held by N–Ga bonds, in place of some of the face's OH (aniline + OH* → C₆H₆N* + H₂O)", "doubts": ["Some of these results are doubtful; see the notes after them."], "molecules_in_the_cell": 5, "molecules_per_nm2": 4.3, "height_Å": 4.6, "bonds_to_the_face": {"N–Ga": {"for_each_molecule": 0.6, "mean_Å": 1.88}, "N–Zn": {"for_each_molecule": 0.4, "mean_Å": 1.96}, "N–In": {"for_each_molecule": 0.4, "mean_Å": 2.22}}, "hydrogen_bonds": {"the face's O–H to its N": {"for_each_molecule": 0.2, "mean_Å": 2.11}}, "share_of_the_face_hidden_from_above": 0.92, "widest_opening_from_above_Å": 2.0, "widest_opening_with_one_missing_Å": 2.6, "face's_protons_left_in_the_cell": {"O–H": 3}, "energy_of_adding_the_first_eV": {"r²SCAN+rVV10": -0.31, "rev-vdW-DF2": -0.26, "optB88-vdW": -0.41, "HSE06-D3(BJ)": -0.46, "spread": "0.20 eV (65%)"}, "loss_by_heat": {"equation": "C₆H₆N* + H* → aniline", "doubts": ["Some of these results are doubtful; see the notes after them."], "reaction_energy_with_the_by_product_in_the_gas_eV": {"r²SCAN+rVV10": 1.36, "rev-vdW-DF2": 1.39, "optB88-vdW": 1.62, "HSE06-D3(BJ)": 1.48, "spread": "0.26 eV (19%)"}, "vibrations": "calculated", "log10_rate_per_molecule_per_second": {"r²SCAN+rVV10": [-3.4, -0.2, 2.0], "rev-vdW-DF2": [-2.7, 0.4, 2.5], "optB88-vdW": [-3.5, -0.3, 1.9], "HSE06-D3(BJ)": [-4.5, -1.1, 1.3], "spread": [1.8, 1.5, 1.2]}, "notes_on_the_results": {"doubts": ["The layer is crowded, in that its weakest molecule gains 0.5 eV less than a lone one in r²SCAN+rVV10. Any one molecule's loss can relieve that, so a fast loss may only thin the layer."]}}, "notes_on_the_results": {"doubts": ["Its first molecule's energy is -0.31 eV in r²SCAN+rVV10, where the separate calculation of its reactions on the clean face gave +0.25, at another site or in another pose or cell."]}}}, "precursor_on_a_full_layer": {"Ru(0001)": {"cell": "1.57 nm², with 139 atoms in the slab and its layer, 2×2 k-points and a cutoff of 540 eV", "not_searched": ["No further reaction was searched, since in the learned potential the precursor reacts freely with the face itself."], "whole_molecule": {"held_by": "bonding of its C to the face's Ru, bonding of its Ru to the face's Ru, bonding of its O to the face's Ru and hydrogen bonding of its O to an inhibitor's H", "shortest_distances_Å": {"its C to the face's Ru": 1.94}, "height_of_its_Ru_above_the_undisturbed_layer's_highest_heavy_atom_Å": 0.1, "bader_charge_of_the_bound_molecule_e": -1.5, "binding_energy_eV": {"r²SCAN+rVV10": -3.82, "rev-vdW-DF2": -3.33, "optB88-vdW": -3.19, "spread": "0.63 eV (16%)"}, "vibrations": "estimated", "desorption": {"log10_prefactor_per_second_at_250_C": 20.4, "log10_rate_constant_per_second": {"r²SCAN+rVV10": [-24.7, -16.1, -10.2], "rev-vdW-DF2": [-18.9, -11.3, -6.3], "optB88-vdW": [-17.1, -9.9, -5.1], "spread": [7.6, 6.2, 5.1]}}}, "fastest_reaction_by_r²SCAN+rVV10_at_250_C": {"equation": "Ru(tmm)(CO)₃ → Ru(tmm)(CO)₂* + CO*", "doubts": ["Some of these results are doubtful; see the notes after them."], "sort": "scission of its Ru–CO bond", "lengths_at_its_top_Å": {"Ru–C, parting": 2.75}, "reaction_energy_eV": {"r²SCAN+rVV10": -4.05, "rev-vdW-DF2": -3.57, "optB88-vdW": -3.37, "spread": "0.68 eV (17%)"}, "vibrations": "estimated", "log10_prefactor_per_second_at_250_C": 12.9, "notes_on_the_results": {"doubts": ["By r²SCAN+rVV10 at 250 °C its product mostly falls back, so its rate rests on the assumed further step, and would be higher if that is quicker."]}}}, "InGaZnO₄": {"note": "These take the layer as given, though r²SCAN+rVV10 doesn't show it to stay at 350 °C.", "cell": "1.16 nm², with 160 atoms in the slab and its layer, 1×1 k-points and a cutoff of 540 eV", "whole_molecule": {"held_by": "no bond or hydrogen bond, going by distances", "shortest_distances_Å": {"its H to an inhibitor's H": 2.16}, "height_of_its_Ru_above_the_undisturbed_layer's_highest_heavy_atom_Å": 1.3, "bader_charge_of_the_bound_molecule_e": -0.03, "binding_energy_eV": {"r²SCAN+rVV10": -0.58, "rev-vdW-DF2": -0.45, "optB88-vdW": -0.73, "HSE06-D3(BJ)": -0.56, "spread": "0.28 eV (48%)"}, "vibrations": "estimated", "desorption": {"log10_prefactor_per_second_at_250_C": 17.6, "log10_rate_constant_per_second": {"r²SCAN+rVV10": [11.9, 13.0, "at once"], "rev-vdW-DF2": ["at once", "at once", "at once"], "optB88-vdW": [10.2, 11.6, 12.5], "HSE06-D3(BJ)": [12.3, "at once", "at once"]}}}}}, "precursor_on_a_layer_with_one_molecule_missing": {"Ru(0001)": {"cell": "1.57 nm², with 126 atoms in the slab and its layer, 2×2 k-points and a cutoff of 540 eV", "not_searched": ["No further reaction was searched, since in the learned potential the precursor reacts freely with the face itself."], "whole_molecule": {"held_by": "bonding of its C to the face's Ru, bonding of its Ru to the face's Ru and bonding of its O to the face's Ru", "shortest_distances_Å": {"its C to the face's Ru": 1.94}, "height_of_its_Ru_above_the_undisturbed_layer's_highest_heavy_atom_Å": 0.1, "bader_charge_of_the_bound_molecule_e": -1.24, "binding_energy_eV": {"r²SCAN+rVV10": -4.12, "rev-vdW-DF2": -3.48, "optB88-vdW": -3.31, "spread": "0.81 eV (20%)"}, "vibrations": "estimated", "desorption": {"log10_prefactor_per_second_at_250_C": 18.9, "log10_rate_constant_per_second": {"r²SCAN+rVV10": [-30.0, -20.6, -14.3], "rev-vdW-DF2": [-22.3, -14.4, -9.1], "optB88-vdW": [-20.3, -12.8, -7.7], "spread": [9.7, 7.8, 6.6]}}}, "fastest_reaction_by_r²SCAN+rVV10_at_250_C": {"equation": "Ru(tmm)(CO)₃ → Ru(tmm)(CO)₂* + CO*", "doubts": ["Some of these results are doubtful; see the notes after them."], "sort": "scission of its Ru–CO bond", "lengths_at_its_top_Å": {"Ru–C, parting": 2.36}, "reaction_energy_eV": {"r²SCAN+rVV10": -4.14, "rev-vdW-DF2": -3.57, "optB88-vdW": -3.38, "spread": "0.76 eV (18%)"}, "vibrations": "estimated", "log10_prefactor_per_second_at_250_C": 12.9, "notes_on_the_results": {"doubts": ["By r²SCAN+rVV10 at 250 °C its product mostly falls back, so its rate rests on the assumed further step, and would be higher if that is quicker, as when its parts move apart on the metal or one of them desorbs."]}}}, "InGaZnO₄": {"note": "These take the layer as given, though r²SCAN+rVV10 doesn't show it to stay at 350 °C.", "cell": "1.16 nm², with 149 atoms in the slab and its layer, 1×1 k-points and a cutoff of 540 eV", "whole_molecule": {"held_by": "no bond or hydrogen bond, going by distances", "shortest_distances_Å": {"its O to the face's Zn": 3.04}, "height_of_its_Ru_above_the_undisturbed_layer's_highest_heavy_atom_Å": 0.2, "bader_charge_of_the_bound_molecule_e": -0.04, "binding_energy_eV": {"r²SCAN+rVV10": -0.69, "rev-vdW-DF2": -0.57, "optB88-vdW": -0.9, "HSE06-D3(BJ)": -0.71, "spread": "0.33 eV (48%)"}, "vibrations": "estimated", "desorption": {"log10_prefactor_per_second_at_250_C": 17.6, "log10_rate_constant_per_second": {"r²SCAN+rVV10": [10.6, 12.0, 12.8], "rev-vdW-DF2": [12.1, "at once", "at once"], "optB88-vdW": [8.2, 10.0, 11.2], "HSE06-D3(BJ)": [10.4, 11.8, 12.7], "spread": [3.9, null, null]}}}, "fastest_reaction_by_r²SCAN+rVV10_at_250_C": {"equation": "O–H* + Ru(tmm)(CO)₃ → O–Ru(CO)₃(tmm·H)*, where the product has changes beyond this equation (1 C–O bond formed with the face's O)", "doubts": ["Some of these results are doubtful; see the notes after them."], "sort": "addition of the face's O–H to its tmm ligand and its Ru", "lengths_at_its_top_Å": {"O–H, parting": 1.22, "H–C, forming": 1.35, "Ru–O, forming": 2.19}, "reaction_energy_eV": {"r²SCAN+rVV10": 0.28, "rev-vdW-DF2": 0.5, "optB88-vdW": 0.16, "HSE06-D3(BJ)": 0.36, "spread": "0.34 eV (121%)"}, "vibrations": "estimated", "log10_prefactor_per_second_at_250_C": 11.2, "notes_on_the_results": {"doubts": ["By r²SCAN+rVV10 at 250 °C its product mostly falls back, so its rate rests on the assumed further step, and would be higher if that is quicker.", "Other bonds changed too, or an inhibitor was pushed up, and the energies include that."]}}, "other_reactions": [{"equation": "Ru(tmm)(CO)₃ → Ru(tmm)(CO)₂* + CO", "doubts": ["Its way in between the inhibitors wasn't followed all the way from the gas, and may have a higher point.", "Some of these results are doubtful; see the notes after them."], "notes_on_the_results": {"doubts": ["Other bonds changed too, or an inhibitor was pushed up, and the energies include that."]}}, {"equation": "[C₆H₆N]* + Ru(tmm)(CO)₃ → [C₆H₆N]Ru(tmm)(CO)₂* + CO, where the inhibitor's group is in square brackets", "doubts": ["Its way in between the inhibitors wasn't followed all the way from the gas, and may have a higher point."]}]}}, "comparison": {"about": "These are calculated steps on ideal slabs, and no forecast of whether or where a film grows, even where the methods agree. A rule that we built on such steps called 22 of 50 published cases of selective deposition rightly (44%), where always saying “no selectivity” gets 25. What follows comes from the same states as the rates above. The precursor's uptake is how often an empty site gains it for at least a second. Where the bound molecule stays that long, every collision is assumed to count, less any that a calculated saddle before that state turns back. Otherwise it's the collisions times the chance of its likeliest reaction that leaves its central atom there. It has a range where a product can fall back or carry that atom off, or where the whole molecule, if it ignored its neighbours, would fill most sites but leaves within a second, as the further step that uses that state up takes a second or no time. Where r²SCAN+rVV10 has a by-product leave within that second, its calculated exit is the further step, and gives no range. By our own criterion the inhibitor stays where a lone molecule takes the layer's form within 100 s at 100 Pa, and then can't return to the gas within a second. A form that loses an H to a metal, or an acidic one to a bare metallic nitride's N or a metal's adsorbed O (whose hop to the metal is assumed), stays instead unless it's over 0.2 eV uphill in free energy, with that H adsorbed or gone as H₂ at 0.1 Pa, and always where we lack the H's energy. The layer is then taken to be complete, unless heat removes one of its molecules, or takes one over the top of a scission on a metal (other than a β hydrogen's), within a second, which may only thin it, and the precursor then has no rate. Nor has it where a form that wouldn't last crosses such a top, or loses one of two fragments other than H, sooner than it returns to the gas. Otherwise, where no form stays the surface is taken to be clean, though a few molecules may still break there, and where only another form does, whose layer wasn't calculated, the precursor has no rate. A layer is full by our own cut-off on what a further molecule gains, and a missing molecule's site is as it was before the inhibitor came. Further bonds, cross-links and reactions of a molecule's leftover ligands are left out, and only a few sorts of loss were searched. A form that has given off a by-product is assumed not to return, though on a hydroxylated oxide it might, by taking a neighbouring OH's proton.", "the_inhibitor's_fate": {"Ru(0001)": {"note": "These leave out its decomposition, which has no calculated rate.", "r²SCAN+rVV10": ["stays unless it decomposes", "stays unless it decomposes", "stays unless it decomposes"], "rev-vdW-DF2": ["stays unless it decomposes", "stays unless it decomposes", "stays unless it decomposes"], "optB88-vdW": ["stays unless it decomposes", "stays unless it decomposes", "stays unless it decomposes"]}, "InGaZnO₄": {"r²SCAN+rVV10": ["stays", "stays", "thins or decomposes"], "rev-vdW-DF2": ["stays", "thins or decomposes", "thins or decomposes"], "optB88-vdW": ["stays", "stays", "thins or decomposes"], "HSE06-D3(BJ)": ["stays", "stays", "thins or decomposes"]}}, "log10_of_the_precursor's_uptake_on_Ru(0001)_over_that_on_InGaZnO₄": {"without the inhibitor": {"r²SCAN+rVV10": [9.4, "8.3 to 10.7", "7.7 to 10.6"], "rev-vdW-DF2": ["10.3 to 11.7", "9.3 to 12.9", "8.5 to 12.6"], "optB88-vdW": [8.4, "6.9 to 10.2", "6.5 to 9.8"], "spread": [3.3, 2.7, 2.8]}}, "at_250_C": {"the inhibitor": "By r²SCAN+rVV10, on Ru(0001) the inhibitor stays unless it decomposes, and on InGaZnO₄ it stays. On Ru(0001) one more molecule would still lower the free energy, by about 0.2 eV, so a real layer may be denser, and may block better. On Ru(0001) no rate is given for the layer's loss by heat. On InGaZnO₄ heat removes a better-held molecule of the layer in about 10^0 s (C₆H₆N* + H* → aniline, +1.4 eV), which may only thin it, as it's crowded. What that leaves can differ from the calculated gap. On InGaZnO₄ no rate is given for the layer's loss by H₂. By rev-vdW-DF2, on InGaZnO₄ it thins or decomposes. The film's own surface is like Ru(0001), so in this model further doses of the inhibitor would fare on the film as they do there.", "without the inhibitor": "By r²SCAN+rVV10, on Ru(0001) the precursor binds by 4.2 eV and stays, and is assumed to be taken up at every collision, which is an upper limit, as any barrier on its way in is left out. On Ru(0001) its bound state already has a bond far longer than in the gas, and so is partly reacted. On InGaZnO₄ the precursor is taken up by reacting (O–H* + Ru(tmm)(CO)₃ → O–Ru(CO)₃(tmm·H)*), at about 10^-7 s⁻¹, or at about 10^-4 s⁻¹ if that product, which can fall back, is used up at once. On InGaZnO₄ that reaction may have an easier way than the one that is given, so the rate may be too low. Its calculated uptake is at least tenfold faster on Ru(0001) by all 3 methods."}}}